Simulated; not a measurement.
{"formula": "LiSr2InBr6", "space_group": "R3", "property": "orbital make-up of the electronic states", "method": {"name": "r²SCAN+rVV10, with Löwdin's projections of the states", "program": "our DFT code", "known_error": "In our tests on 61 crystals, our DFT code and VASP agreed within 0.05 eV on a centre and 1 point on a share nine times in ten, but another choice of orbitals often changes a share by 10 to 60% of itself, and typically moves a centre by 0.1 eV, or by 0.3 for an early metal's d and 0.7 for a metal's p."}, "notes": ["Our DFT code projects the states on free atoms' orbitals, made orthogonal by Löwdin's method, and our own script averages over energy, so counts and shares are approximate.", "A shell's centre is the mean energy of the middle 80% of its filled states, over all its element's atoms, and its marks are the means around their 10% and 90% points. Its count includes its share of the bonds, so a formally empty shell has one too.", "Energies are from the valence-band top, and states are counted down to −17 eV. A shell may have gaps between its marks, so its centre is a mean and needn't be a level. Weight in a distant band can pull a mark far out, and the centre too.", "The shares of the highest filled and the lowest empty state are means over any states that are degenerate with them. Those within 0.3 eV can differ, since a flatter band nearby can outweigh that state.", "The rest of the states lies in shells that aren't named, such as most elements' outer s, or in no orbital, as between the atoms. Most metals' empty p shells aren't projected on, so their neighbours' counts and shares take in part of that weight.", "The empty d shell of Sr is projected on for the shares, and not for the counts.", "The d shell of Sr is wide enough to take in part of the neighbours' states, so its weight in the filled states can be too high.", "These states are calculated without spin–orbit coupling, which would split Br 4p and In 5p.", "The remaining notes are on the crystal's structure and ground state.", "The gap of a halide in r²SCAN+rVV10 is typically 25 to 35% too narrow, by our tests."], "structure": {"cell": {"a": 7.565, "c": 20.488}, "sites": [["Li", "3a", 0, 0, 0], ["Sr", "3a", 0, 0, 0.1948], ["Sr", "3a", 0, 0, 0.6811], ["In", "3a", 0, 0, 0.4865], ["Br", "9b", 0.0258, 0.3497, 0.5983], ["Br", "9b", 0.0555, 0.6891, 0.7563]], "relaxed_in": "r²SCAN+rVV10", "starting_structure": "a calculated one from the Alexandria database"}, "values": {"filled_shells": {"In 5s": {"electrons_per_atom": 1.9, "centre_eV": -2.26, "lower_mark_eV": -4.3, "upper_mark_eV": 0.0}, "In 5p": {"electrons_per_atom": 0.9, "centre_eV": null, "lower_mark_eV": null, "upper_mark_eV": -2.0}, "Br 4p": {"electrons_per_atom": 5.7, "centre_eV": -2.34, "lower_mark_eV": -3.3, "upper_mark_eV": -1.6}}, "shares_within_0.3_eV_of_the_valence_band_top_percent": {"Br 4p": 50, "In 5s": 45, "Sr 4d": 2, "the rest": 3}, "shares_within_0.3_eV_of_the_conduction_band_bottom_percent": {"In 5p": 62, "Br 4p": 9, "Sr 4d": 9, "In 5s": 1, "the rest": 19}, "shares_of_the_highest_filled_state_percent": {"Br 4p": 51, "In 5s": 45, "Sr 4d": 1, "the rest": 2}, "shares_of_the_lowest_empty_state_percent": {"In 5p": 60, "Br 4p": 7, "Sr 4d": 6, "In 5s": 1, "the rest": 26}}, "ground_state": {"method": "r²SCAN+rVV10", "program": "our DFT code", "energy_above_hull_meV_per_atom": 81, "magnetic_order": "none"}, "notes_on_the_results": {"notes": ["Part of In 5p lies far down, among the s bands, which pull its lower mark down to −14.4 eV, and can pull its centre too, which comes out at −4.12 eV, so neither is given as a value."]}, "run_times": {"this_property": ["Our DFT code, r²SCAN+rVV10 single point with density of states, 2 runs (10 atoms, 4×4×4 k-mesh, 9×9×9 k-mesh for the density of states): 39 to 71 s each on 16 vCPUs (Intel Xeon).", "Of these, the runs added for the analysis of the shells (methods run: r²SCAN+rVV10) used 10 vCPU-minutes.", "Of these, the runs added for the analysis of the band edges (methods run: r²SCAN+rVV10) used 19 vCPU-minutes.", "A calculation may also rest on runs that weren't added for it."]}}